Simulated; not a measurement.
{"step": "RuCl4* → RuCl3* + Cl*", "covered_by": "Ru*, 24 in the cell, or 22.3 a nm²", "face": "RuAl(100)", "about": "Part of a network of reactions for the thermal atomic layer deposition of RuAl on itself. The slab was cut from the crystal at rev-vdW-DF2's lattice (a = 2.993 Å), and is 8.8 Å thick, with its lowest 57% of atoms held and Al outermost. In rev-vdW-DF2 it had the lowest surface energy of 8 endings of 5 low-index faces that aren't polar, each in its smallest cell, at chemical potentials midway between those of the film's equilibria with its two neighbouring solids. In rev-vdW-DF2's tests of this slab with Cl, CO and an adatom, a finer k-mesh than the energies' moved an energy of adsorption by up to 0.02 eV (0.9%), a wider cell (where the site was the same) by 0.02 eV (0.9%), and more held layers by 0.02 eV (1.2%), where the percentages are of those energies' mean size.", "method": "Plane-wave PAW DFT in our DFT code. rev-vdW-DF2 made the structures and vibrations, from starts that learned potentials proposed, and r²SCAN+rVV10, optB88-vdW and RPBE are single points on those structures. optB88-vdW is close kin to rev-vdW-DF2, so their agreement shows little. RPBE has no dispersion, so it binds large fragments too weakly, to the slab and to each other. A star marks what is adsorbed. Energies are electronic, with no zero-point energy unless they say so. PET-MAD ran with D3 dispersion. The slab is Al48Ru36, with its lowest 48 atoms held, in a cell of 1.07 nm² by 27.5 Å, with a dipole correction. Its k-mesh is 2×2 shifted for structures and 3×3 for energies, which are extrapolated from a Gaussian smearing of 0.2 eV. Each energy had a search for lower electronic states. rev-vdW-DF2's also tested for a magnet, and the other methods have spin only where it found one. But r²SCAN+rVV10, which favours magnets, was tried with spin on this layer in any case. In a bond or a structure the slab's atoms are marked (s) and the layer's (l), and z is from the slab's highest atom under the layer alone. Atoms count as bonded within 1.22 times the sum of their covalent radii plus 0.1 Å, and hollows of different stacking aren't told apart. Wavenumbers are with the slab held still, so by the reduced mass the stretch of a bond to one of its atoms is too low, by up to about half where that atom is much the lighter. The layer is held still too, so the stretch of a heavy atom's bond to one of its light atoms can be several times too low. The layer serves as the surface. Its atoms stay near their places in the lowest arrangement found in which all touch the slab, and none of the slab's moves by over about 1.8 Å. Each energy is taken against that layer alone. Whatever the equation names is added to the whole layer. Whether such a layer would form, or last at a process's temperature, isn't tested here. Each reactant and product is at its lowest found, in a cell of its own with the whole layer.", "the_layer_alone_in_rev-vdW-DF2": {"copies_by_their_bonds": {"Ru to 4 Al and 1 Ru": 12, "Ru to 1 Al": 12}, "contacts_of_bonding_length_between_copies": {"Ru–Ru": 96}}, "search": "The learned potential PET-MAD began 18 scans and 40 guesses with the bonds half made, and refined the lowest. DFT tried 2 of its lowest paths, and a lower one may exist. Moves between sites are taken to be faster than the step.", "known_errors": ["Against 15 barriers of small molecules on Ru, Rh, Ir and NiAl, derived from measurements (three are those of functionals that match molecular beams, one of them RPBE), the mean absolute error was 0.41 eV (46% of the mean size) in rev-vdW-DF2, 0.50 (55%) in r²SCAN+rVV10, 0.35 (39%) in optB88-vdW and 0.16 (18%) in RPBE. On average rev-vdW-DF2 put the 7 from the gas 0.56 eV (77%) too low, the 5 splittings on the surface 0.29 eV (31%) too low and the 3 recombinations 0.28 eV (22%) too high. In rev-vdW-DF2, 29 differences between them of over 0.2 eV (0.87 on average) were 58% off, and 86% had the right sign. So rev-vdW-DF2 missed our pass mark (0.2 eV and 25%, with differences under 50% off and 85% right in sign). RPBE met it. Trends between faces are barely tested. No measured case had a halogen, a precursor or a large ligand, or was on Mo or a silicide.", "In all 26 whole reactions that were checked against tabulated enthalpies (of metal halides, carbonyls and RuO₄), all four methods put the way from the gaseous precursor to the film too far uphill, by a mean 1.6 to 1.9 eV a molecule (47% to 57% of the mean size). Their spread doesn't show this error, and how it's shared among the steps is unknown.", "That check is of clean faces. Among spectators only two values were checked, water's binding among O on Ru and CO's barrier to burning among O on Rh (with 0.44 of a layer, against the measured 0.5), and the mean absolute error was 0.18 eV (20% of the mean size) in rev-vdW-DF2, 0.33 (37%) in r²SCAN+rVV10, 0.18 (21%) in optB88-vdW and 0.27 (30%) in RPBE. These are too few for a pass.", "A lower arrangement may exist. A fragment that is no step's reactant has seldom had such a start.", "Of 161 random states and tops on covered faces, a search twice as long from another seed found one lower by over 0.1 eV for 29 (18%), by 1.12 eV at most, and only a higher one for 25. It found one for 1 of the 2 that had none.", "In 14 random cases with no spin in the narrower cells, VASP's r²SCAN+rVV10 gave the saddles' heights over their two ends within 0.008 eV of this program's on average (1.0% of their mean size), and 0.04 eV at worst."], "outcome": "The top is a saddle that was converged on DFT's forces, with a negative curvature along its mode. DFT relaxations from its two sides gave the structures before and after it. Those could stop at 0.05 eV/Å, so either may be a shelf and no true minimum.", "top_above_the_reactants_eV": {"covered": {"rev-vdW-DF2": 0.27, "r²SCAN+rVV10": 0.29, "optB88-vdW": 0.11, "RPBE": 0.12, "range": "0.18 eV, 91% of their mean size (0.18 eV without RPBE)"}, "clean": {"rev-vdW-DF2": 0.53, "r²SCAN+rVV10": 0.57, "optB88-vdW": 0.47, "RPBE": 0.47}}, "top_above_the_free_molecule_eV": {"covered": {"rev-vdW-DF2": -8.04, "r²SCAN+rVV10": -7.54, "optB88-vdW": -7.85, "RPBE": -5.07, "range": "2.97 eV, 42% of their mean size (0.50 eV without RPBE)", "signs": "agree"}, "clean": {"rev-vdW-DF2": -6.31, "r²SCAN+rVV10": -6.47, "optB88-vdW": -6.47, "RPBE": -5.03}}, "rise_of_the_top_from_the_clean_face_eV": {"rev-vdW-DF2": -1.74, "r²SCAN+rVV10": -1.07, "optB88-vdW": -1.39, "RPBE": -0.04, "range": "1.70 eV, 160% of their mean size (0.67 eV without RPBE)", "signs": "agree"}, "rates": {"about": "By transition-state theory, at kT/h over the highest in free energy of the top and the two sides, with no tunnelling, diffusion or count of equivalent paths. Where two fragments meet, a constant is per site, and is to be multiplied by both coverages. The adsorbate's atoms vibrate harmonically on a rigid slab, with imaginary modes and those under 50 cm⁻¹ raised to that, which understates the entropy of what is loosely bound. They leave out the layer's own vibrations and the entropy of its arrangements. The products apart have no energy here, so no rise to them is counted.", "°C": [200, 300, 400], "forward": {"rev-vdW-DF2_zero_point_change_to_the_top_eV": -0.02, "rev-vdW-DF2_prefactor_over_the_top_at_300_°C_per_s": "5.6e+12", "log10_rate_constant_per_s": {"rev-vdW-DF2": [10.1, 10.6, 10.9], "r²SCAN+rVV10": [9.8, 10.4, 10.8], "optB88-vdW": [11.7, 11.9, 12.1], "RPBE": [11.6, 11.9, 12.0], "range": [1.9, 1.5, 1.3], "range_without_RPBE": [1.9, 1.5, 1.3]}}, "from_the_gas": {"about": "Of an ideal gas that is trapped at every collision, and then either leaves or takes this step, on 15 sites a nm².", "collisions_per_site_and_s_at_10_Pa": [5200.0, 4700.0, 4300.0], "log10_chance_per_collision": {"rev-vdW-DF2": [0.0, 0.0, 0.0], "r²SCAN+rVV10": [0.0, 0.0, 0.0], "optB88-vdW": [0.0, 0.0, 0.0], "RPBE": [0.0, 0.0, 0.0], "range": [0.0, 0.0, 0.0], "range_without_RPBE": [0.0, 0.0, 0.0]}}}, "in_rev-vdW-DF2": {"apart": {"RuCl4*": "Ru to 2 Ru; Cl to 2 Ru (×2); Cl to 1 Ru (×2)"}, "along_the_path": {"before": {"eV_against_the_top_on_the_structures_mesh": -0.13, "parting_Ru1–Cl4_Å": 2.4, "bonded": "Ru to 2 Ru; Cl to 2 Ru (×2); Cl to 1 Ru (×2)"}, "top": {"eV_against_the_top_on_the_structures_mesh": 0.0, "parting_Ru1–Cl4_Å": 2.92, "bonded": "Ru to 2 Ru; Cl to 2 Ru (×3); Cl to 1 Ru"}, "after": {"eV_against_the_top_on_the_structures_mesh": -0.16, "parting_Ru1–Cl4_Å": 4.0, "bonded": "Ru to 2 Ru; Cl to 2 Ru (×3); Cl to 1 Ru"}}, "at_the_top": {"bonds_to_the_slab_Å": {"Ru1–Ru(l)": [2.29, 2.99], "Cl2–Ru(l)": [2.46, 2.57], "Cl3–Ru(l)": [2.48, 2.53], "Cl4–Ru(l)": [2.37, 2.56], "Cl5–Ru(l)": [2.4]}, "own_bonds_Å": {"Ru1–Cl2": 2.46, "Ru1–Cl3": 2.44, "Ru1–Cl5": 2.44}, "bader_charge_e": -1.33, "bader_charges_e": {"Ru1": 0.54, "Cl2": -0.46, "Cl3": -0.47, "Cl4": -0.47, "Cl5": -0.46}, "work_function_eV": {"the_layer_alone": 5.01, "with_it": 4.9}, "wavenumbers_cm-1": "83i 44 64 87 121 129 136 172 178 192 205 207 224 232 250", "moment_of_the_cell_μB": {"the_layer_alone": 0.04, "with_it": 0}, "sum_of_the_atoms_moments_without_their_signs_μB": {"about": "Some moments are opposed, so a change in the cell's moment may be one of their order.", "the_layer_alone": 4.5, "with_it": 0.0}, "structure_Å": "Ru1 0.00 0.00 5.00; Cl2 2.39 -0.58 5.12; Cl3 0.13 2.42 5.21; Cl4 -2.91 0.15 5.17; Cl5 -0.55 -2.36 5.23; Ru(l) 1.31 1.89 3.09; Ru(l) -0.15 -0.35 2.74; Ru(l) 3.95 0.28 3.28; Ru(l) 2.64 -2.13 3.23; Ru(l) -0.97 3.64 3.28; Ru(l) -2.84 1.41 3.16; Ru(l) -4.20 -1.01 3.28; Ru(l) -1.54 -2.61 3.06"}}, "notes": ["Each method takes the free molecule at its own lowest spin, with 0 unpaired electrons in rev-vdW-DF2, but 4 in r²SCAN+rVV10. On the surface they all began from rev-vdW-DF2's spin, so one that favours another may bind it too weakly, by up to several tenths of an eV."], "doubts": ["Some of these results are doubtful; see the notes after them."], "notes_on_the_results": {"doubts": ["RuCl4* moves distant atoms of the slab or the layer by up to 0.41 Å, so its energy may include a change of the face itself.", "RuCl4* had the program's warning on its electronic state: changed order, unconfirmed state.", "On PET-MAD 99 of 112 starts of RuCl4* broke up, so it may split as it lands. Its state is only the lowest that stayed whole.", "The top had the program's warning on its electronic state: changed order, unconfirmed state.", "The layer itself may not last. In rev-vdW-DF2 a structure of it in which a copy rose out of contact with the slab lay 0.42 eV lower, and was set aside.", "The layer alone has a moment in r²SCAN+rVV10 that differs from rev-vdW-DF2's by over 2 μB, so that energy may include the slab's own magnetism."]}, "run_times": ["a search for a fragment's layers with the learned potential PET-MAD (109 atoms): 1,472 s on 16 vCPUs (AMD EPYC).", "anneals by molecular dynamics, and relaxations with a learned potential, and not DFT (108 atoms): 94 s on one shared H100.", "relaxations with a learned potential, and not DFT (108 atoms): 1 s on one shared H100.", "rev-vdW-DF2 relaxation of a slab in our DFT code, 4 runs (108 atoms): 149 to 585 s each on 16 vCPUs (AMD EPYC, Intel Xeon).", "rev-vdW-DF2 single point on a slab in our DFT code, with a search for lower electronic states, 3 runs (108 atoms): 185 to 987 s each on 32 vCPUs (AMD EPYC, Intel Xeon).", "a search for a fragment's poses with the learned potential PET-MAD (113 atoms): 1,542 s on 16 vCPUs (AMD EPYC).", "a search for a step's saddles with the learned potential PET-MAD (113 atoms): 1,520 s on 16 vCPUs (Intel Xeon).", "rev-vdW-DF2 search for a saddle and its ends in our DFT code, with the learned potential PET-MAD choosing the steps (113 atoms): 3,809 s on 16 vCPUs (AMD EPYC).", "r²SCAN+rVV10 single point on a slab in our DFT code, with a search for lower electronic states, 3 runs (108 to 113 atoms): 234 to 2,449 s each on 32 vCPUs (AMD EPYC).", "optB88-vdW single point on a slab in our DFT code, with a search for lower electronic states, 2 runs (108 atoms): 193 to 314 s each on 32 vCPUs (AMD EPYC).", "RPBE single point on a slab in our DFT code, with a search for lower electronic states, 2 runs (108 atoms): 193 to 240 s each on 32 vCPUs (AMD EPYC, Intel Xeon).", "rev-vdW-DF2 single point on a slab in our DFT code, with a search for lower electronic states, 3 runs (108 to 113 atoms): 405 to 1,006 s each on 16 vCPUs (Intel Xeon).", "r²SCAN+rVV10 single point on a slab in our DFT code, with a search for lower electronic states (113 atoms): 328 s on 16 vCPUs (Intel Xeon).", "optB88-vdW single point on a slab in our DFT code, with a search for lower electronic states (113 atoms): 68 s on 16 vCPUs (AMD EPYC).", "RPBE single point on a slab in our DFT code, with a search for lower electronic states (113 atoms): 46 s on 16 vCPUs (AMD EPYC).", "rev-vdW-DF2 force constants of an adsorbate by finite differences in our DFT code (113 atoms): 560 s on 16 vCPUs (AMD EPYC)."]}